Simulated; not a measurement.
{"formula": "Cs2NaCrCl6", "space_group": "P-3m1", "property": "magnetic ground state among collinear orders", "method": {"name": "r²SCAN+U+rVV10 (U = 1 eV on Cr)", "program": "dft", "known_error": "On oxides and halides with a U in our tests, it told rightly whether a magnet has a net moment or is an antiferromagnet in 158 of 184, missed measured ordered moments by 0.3 μB on average, and gave an order to 10 of 11 that really have none. Its competing phases and elements may have used any of our builds. Put on one zero, their energies agreed within 0.13 meV per atom in nine of ten, but about one magnetic run in fifty ended in another state."}, "notes": ["The moments are spins alone, and a site's is that within a sphere whose radius is about 0.4 of its atom's shortest bond.", "In our tests on five chlorides and bromides, the gap in r²SCAN with a U was up to 1.5 eV too narrow."], "caution": "Some of these results are doubtful; see the notes after them.", "structure": {"cell": {"a": 7.132, "c": 6.377}, "sites": [["Cs", "2d", "1/3", "2/3", 0.257], ["Na", "1a", 0, 0, 0], ["Cr", "1b", 0, 0, 0.5], ["Cl", "6i", 0.158, 0.842, 0.7127]], "relaxed_in": "r²SCAN+U+rVV10 (U = 1 eV on Cr)", "starting_structure": "a calculated one from the Alexandria database"}, "values": {"magnetic_order": "antiferromagnetic", "kind_of_order_is_decided_in_this_method": true, "net_moment_μB_per_formula_unit": 0.0, "site_moments_μB": {"Cr": [2.76, -2.76]}, "list_of_orders": [{"order": "the ground state's order (spins opposed in all of the Cr–Cr pairs at 6.38 Å and 2/3 at 7.13 Å)", "energy_meV_per_magnetic_atom": -0.9}, {"order": "spins opposed in none of the Cr–Cr pairs at 6.38 Å and 2/3 at 7.13 Å", "energy_meV_per_magnetic_atom": -0.7}, {"order": "spins opposed in all of the Cr–Cr pairs at 6.38 Å and none at 7.13 Å", "energy_meV_per_magnetic_atom": -0.2}, {"order": "parallel spins", "energy_meV_per_magnetic_atom": 0}]}, "ground_state": {"method": "r²SCAN+U+rVV10", "program": "dft", "energy_above_hull_meV_per_atom": 15}, "notes_on_the_results": {"notes": ["By their coarse meshes of k-points, the list's energies can be several meV off.", "The lowest orders that were compared lie within 1 meV per magnetic atom of each other, so in this method the crystal would order only below about 10 K, if at all, unless other pairs of spins couple more strongly.", "The crystal lies 15 meV per atom above another structure of this formula, one from the Materials Project in space group Fm-3m.", "Spins are opposed in all of the Cr–Cr pairs at 6.38 Å and in 2/3 at 7.13 Å. The spins form alternating (011) layers, 4.4 Å apart. With its spins parallel, the net moment is 3.00 μB per formula unit, which counts the spin outside the spheres too.", "This is the lowest state found from five collinear starts. The list's distances and energies, per Cr, are from rougher runs with fewer k-points, on the structure relaxed from parallel spins. With the full k-points, and relaxed only where that promised a gain, this state lies 0.9 meV per Cr below parallel spins. Relaxing this order promised next to no gain, so its structure is the one to which the parallel start relaxed. The list leaves out the state without moments, which lies at +3418."]}}